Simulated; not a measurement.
{"formula": "Rb2CoF6", "space_group": "Fm-3m", "property": "shifts of the vibrations at Γ with pressure", "method": {"name": "harmonic modes at Γ, from force constants by displacements in r²SCAN+U, in cells with 2% less and more volume, with the shape and atoms relaxed, in the same magnetic order", "program": "The DFT code, with our own scripts for the modes and their slopes", "known_error": "We haven't tested a magnet's slopes against measurement, but in 14 insulators without moments, half of 62 measured slopes, all under 10 cm⁻¹ per GPa, were met within 0.4."}, "notes": ["A Grüneisen parameter is −d ln ν/d ln V, and a slope is that times the frequency over the bulk modulus, both at zero pressure and 0 K.", "In our tests, two codes' Grüneisen parameters differed by up to 0.15 for lines above 170 cm⁻¹, and mostly by up to 0.4 for those from 90 to 150, and none under 90 was compared. For a line near 90 cm⁻¹ that pressure softens fast, they were −5.9 and −4.4.", "Polar modes are taken at their transverse frequencies.", "The magnetic order lowers the symmetry, and so splits some lines. Their means are given.", "The remaining notes are on the crystal's structure and ground state.", "In our tests on five chlorides and bromides, the gap in r²SCAN with a U was up to 1.5 eV too narrow. We have tested no fluoride, whose gap may be several eV too narrow.", "r²SCAN+U can choose the wrong magnetic order, or give one to a crystal that really has none.", "With a U, an order of the d orbitals can distort a crystal far more than it really does."], "caution": "Some of these results are doubtful; see the notes after them.", "values": {"highest_mode_slope_cm-1_per_GPa": 3.6, "highest_mode_gruneisen_parameter": 0.12, "least_gruneisen_parameter_of_modes_from_50_cm-1": 0.12, "modes": [{"frequency_cm-1": 85, "symmetry": "T2g", "allowed_in": "Raman", "gruneisen_parameter": 2.2, "slope_cm-1_per_GPa": 8.4, "kinetic_energy_and_motion": "Rb 100%"}, {"frequency_cm-1": 91, "symmetry": "T1g", "allowed_in": "neither Raman nor infrared", "gruneisen_parameter": 4.0, "slope_cm-1_per_GPa": 16.7, "kinetic_energy_and_motion": "F 100%; turns CoF₆ groups"}, {"frequency_cm-1": 103, "symmetry": "T1u", "allowed_in": "infrared", "gruneisen_parameter": 2.9, "slope_cm-1_per_GPa": 13.5, "kinetic_energy_and_motion": "Rb 50%, F 32%, Co 18%"}, {"frequency_cm-1": 247, "symmetry": "T2u", "allowed_in": "neither Raman nor infrared", "gruneisen_parameter": 0.6, "slope_cm-1_per_GPa": 6.7, "kinetic_energy_and_motion": "F 100%; bends CoF₆ groups"}, {"frequency_cm-1": 301, "symmetry": "T2g", "allowed_in": "Raman", "gruneisen_parameter": 0.39, "slope_cm-1_per_GPa": 5.4, "kinetic_energy_and_motion": "F 100%; bends CoF₆ groups"}, {"frequency_cm-1": 343, "symmetry": "T1u", "allowed_in": "infrared", "gruneisen_parameter": 0.19, "slope_cm-1_per_GPa": 3.0, "kinetic_energy_and_motion": "F 81%, Co 19%; bends CoF₆ groups"}, {"frequency_cm-1": 469, "symmetry": "Eg", "allowed_in": "Raman", "gruneisen_parameter": 0.12, "slope_cm-1_per_GPa": 2.5, "kinetic_energy_and_motion": "F 100%; stretches Co–F antisymmetrically"}, {"frequency_cm-1": 575, "symmetry": "A1g", "allowed_in": "Raman", "gruneisen_parameter": 0.12, "slope_cm-1_per_GPa": 3.3, "kinetic_energy_and_motion": "F 100%; stretches Co–F symmetrically"}, {"frequency_cm-1": 634, "symmetry": "T1u", "allowed_in": "infrared", "gruneisen_parameter": 0.12, "slope_cm-1_per_GPa": 3.6, "kinetic_energy_and_motion": "F 54%, Co 46%; stretches Co–F antisymmetrically"}], "bulk_modulus_GPa": 22}, "structure": {"cell": {"a": 8.422}, "sites": [["Rb", "8c", 0.25, 0.25, 0.25], ["Co", "4a", 0, 0, 0], ["F", "24e", 0.2125, 0, 0]], "relaxed_in": "r²SCAN+U (U = 2.3 eV on Co)", "starting_structure": "a calculated one from the Materials Project"}, "ground_state": {"method": "r²SCAN+U", "program": "dft", "energy_above_hull_meV_per_atom": 0, "magnetic_order": "ferromagnetic", "kind_of_order_is_decided_in_this_method": false}, "notes_on_the_results": {"notes": ["In frozen waves, with the same functional and other k-points, the mode nearest to the one at 247 cm⁻¹ lies at 233, so that frequency is doubtful.", "A separate calculation of its harmonic spectrum, by frozen waves, found no imaginary mode at its own wavevectors.", "The remaining notes are on the crystal's structure and ground state.", "The crystal's relaxation began in space group I4/mmm with 9 atoms in the primitive cell, and ended within 0.03 Å of the higher symmetry of space group Fm-3m.", "The magnetic order is undecided, since the lowest states are too close to rank with confidence."]}, "run_times": {"this_property": ["r²SCAN+U relaxation in a fixed cell, 5 runs (9 atoms, 7×7×7 k-mesh, spin-polarised): from 9 s (1 step) to 28 s (4 steps) on 16 vCPUs (AMD EPYC), summing to 73 s.", "r²SCAN+U finite-difference Γ-point phonons with their ground state, 3 runs (9 atoms, 5×5×5 k-mesh, spin-polarised): 72 s to 1.7 min each on 16 vCPUs (Intel Xeon), summing to 4.5 min.", "Together these used 91 vCPU-minutes."]}}